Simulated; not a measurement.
{"formula": "AlTa3Te6", "space_group": "Pnma", "property": "electric field gradients and quadrupole couplings", "method": {"name": "r²SCAN+rVV10", "program": "dft", "known_error": "In our tests on 74 crystals, 83 quadrupole couplings of various elements lay typically 10% from the measured ones, and within 25% four times in five, though small ones can be far off."}, "notes": ["The gradients are for atoms at rest. Vzz is the tensor's principal value of largest size. A coupling is the size of eQVzz/h, for the isotope's tabulated quadrupole moment Q (Stone, IAEA, INDC(NDS)-0833, 2021). A site's number counts its element's sites in the structure's order.", "Spin–orbit coupling is left out, which can move the gradients at and beside Ta and Te. In our tests it moved some heavy elements' by next to nothing, and Bi's in Bi₂Se₃ by over half."], "caution": "Some of these results are doubtful; see the notes after them.", "values": {"sites": {"Al": {"Vzz_1e21_V_per_m2": -4.04, "asymmetry": 0.7, "Vzz_axis": "at 87° to its shortest bond (to Te)", "isotope": "27Al", "quadrupole_coupling_size_MHz": 14.3, "highest_NQR_line_MHz": 3.98}, "Ta1": {"Vzz_1e21_V_per_m2": 12.5, "asymmetry": 0.28, "isotope": "181Ta", "quadrupole_coupling_size_MHz": 959, "highest_NQR_line_MHz": 204}, "Ta2": {"Vzz_1e21_V_per_m2": -17.9, "asymmetry": 0.3, "isotope": "181Ta", "quadrupole_coupling_size_MHz": 1374, "highest_NQR_line_MHz": 292}, "Ta3": {"Vzz_1e21_V_per_m2": -19.7, "asymmetry": 0.16, "isotope": "181Ta", "quadrupole_coupling_size_MHz": 1509, "highest_NQR_line_MHz": 323}, "Te1": {"Vzz_1e21_V_per_m2": -13.4, "asymmetry": 0.34}, "Te2": {"Vzz_1e21_V_per_m2": -10.9, "asymmetry": 0.9}, "Te3": {"Vzz_1e21_V_per_m2": -15.4, "asymmetry": 0.59}}}, "structure": {"cell": {"a": 6.455, "b": 14.096, "c": 11.683}, "sites": [["Al", "4c", 0.0717, 0.25, 0.0744], ["Ta", "4c", 0.1663, 0.25, 0.8336], ["Ta", "4c", 0.1861, 0.25, 0.5359], ["Ta", "4c", 0.4687, 0.25, 0.1859], ["Te", "8d", 0.1494, 0.6225, 0.4959], ["Te", "8d", 0.1521, 0.6165, 0.1811], ["Te", "8d", 0.2057, 0.6205, 0.844]], "relaxed_in": "r²SCAN+rVV10", "starting_structure": "a guess, made by putting other elements into another crystal's structure, and relaxing or resizing it with learned potentials"}, "ground_state": {"method": "r²SCAN+rVV10", "program": "dft", "energy_above_hull_meV_per_atom": 7, "magnetic_order": "none"}, "notes_on_the_results": {"notes": ["By Löwdin's projections, Al's p orbital along the axis of Vzz holds 0.98 electrons, and the two across it 0.65 each on average. These counts move charge from anions to cations, so they compare only between sites with like neighbours, and to about 0.03 electron. In our tests such counts followed large changes of a gradient, but not always those of about 10%.", "At Ta1, Ta2, Ta3, Te1, Te2 and Te3, a coarser mesh of k-points may change the gradient by up to a quarter, or by 0.04 × 10²¹ V/m² where it is small.", "Where the asymmetry is near 1, Vzz's sign and axis say little."]}, "run_times": {"this_property": ["r²SCAN+rVV10 single point with electric field gradients, 2 runs (40 atoms): 67 s (60 k-points) and 89 s (108 k-points) on 16 vCPUs (Intel Xeon).", "r²SCAN+rVV10 single point (40 atoms, 96 k-points): 2.2 min on 16 vCPUs (Intel Xeon).", "Together these used 77 vCPU-minutes."]}}